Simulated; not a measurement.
{"formula": "La2Ni4SnP3", "space_group": "P-4m2", "property": "electric field gradients and quadrupole couplings", "method": {"name": "r²SCAN", "program": "our DFT code", "known_error": "In our tests on 74 crystals, 83 quadrupole couplings of various elements lay typically 10% from the measured ones, and within 25% four times in five, though small ones can be far off."}, "notes": ["The gradients are for atoms at rest. Vzz is the tensor's principal value of largest size. A coupling is the size of eQVzz/h, for the isotope's tabulated quadrupole moment Q (Stone, IAEA, INDC(NDS)-0833, 2021). A site's number counts its element's sites in the structure's order.", "Spin–orbit coupling is left out, which can move the gradients at and beside Sn. In our tests it moved some heavy elements' by next to nothing, and Bi's in Bi₂Se₃ by over half."], "caution": "Some of these results are doubtful; see the notes after them.", "structure": {"cell": {"a": 4.115, "c": 9.748}, "sites": [["La", "2g", 0, 0.5, 0.2322], ["Ni", "1a", 0, 0, 0], ["Ni", "1b", 0.5, 0.5, 0], ["Ni", "2g", 0, 0.5, 0.6423], ["Sn", "1c", 0.5, 0.5, 0.5], ["P", "1d", 0, 0, 0.5], ["P", "2g", 0, 0.5, 0.8788]], "relaxed_in": "r²SCAN", "starting_structure": "a calculated one from the Alexandria database"}, "values": {"sites": {"La": {"Vzz_1e21_V_per_m2": 5.89, "asymmetry": 0.97, "Vzz_axis": "along c", "isotope": "139La", "quadrupole_coupling_size_MHz": 29.3, "highest_NQR_line_MHz": 5.65}, "Ni1": {"Vzz_1e21_V_per_m2": 0.79, "asymmetry": 0.0, "isotope": "61Ni", "quadrupole_coupling_size_MHz": 3.08, "highest_NQR_line_MHz": 1.54}, "Ni2": {"Vzz_1e21_V_per_m2": 0.26, "asymmetry": 0.0, "isotope": "61Ni", "quadrupole_coupling_size_MHz": 1.03, "highest_NQR_line_MHz": 0.517}, "Ni3": {"Vzz_1e21_V_per_m2": -2.42, "asymmetry": 0.76, "isotope": "61Ni", "quadrupole_coupling_size_MHz": 9.48, "highest_NQR_line_MHz": 5.17}, "Sn": {"Vzz_1e21_V_per_m2": -26.1, "asymmetry": 0.0}, "P1": {"Vzz_1e21_V_per_m2": -5.2, "asymmetry": 0.0}, "P2": {"Vzz_1e21_V_per_m2": 0.82, "asymmetry": 0.47}}}, "ground_state": {"method": "r²SCAN", "program": "our DFT code", "energy_above_hull_meV_per_atom": 106, "magnetic_order": "none"}, "notes_on_the_results": {"notes": ["The gradient at Ni1, Ni2 and Ni3 is less sure than the known error says. In our repeats of gradients over 0.3 × 10²¹ V/m² that passed our other checks, our DFT code's and VASP's sizes differed by over a quarter at 17 of 48 sites of Ni and 12 of 44 of Ir, against 4% of all others.", "At Ni1, Ni2, Ni3, Sn, P1 and P2, a coarser mesh of k-points may change the gradient by up to a quarter, or by 0.04 × 10²¹ V/m² where it is small.", "Where the asymmetry is near 1, Vzz's sign and axis say little."]}, "run_times": {"this_property": ["Our DFT code, r²SCAN single point with electric field gradients (10 atoms, 2,352 k-points): 33 s on 16 vCPUs (AMD EPYC).", "Our DFT code, r²SCAN single point with electric field gradients (10 atoms, 1,152 k-points): 73 s on 4 vCPUs (AMD EPYC).", "Together these used 14 vCPU-minutes."]}}